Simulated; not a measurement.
{"formula": "Cu3TaTe2S2", "space_group": "Cmm2", "property": "relaxed structure and formation energy", "method": {"name": "r²SCAN", "program": "dft", "known_error": "On compounds other than oxides and halides in our tests, it missed measured formation enthalpies by 0.06 eV per atom and volumes by 1.6% on average. Its competing phases and elements may have used any of our builds. Put on one zero, their energies agreed within 0.13 meV per atom in nine of ten, but about one magnetic run in fifty ended in another state."}, "notes": ["A learned potential took the relaxation's first steps, and DFT finished it. No distortion of lower symmetry was looked for, except any that an order of spins or orbitals brings, so the crystal may be unstable against one.", "The values with spin–orbit coupling rest on a further run, with no atom moved. All the others leave it out.", "The hull is built from a list of measured and predicted phases of these elements, in the same method. Most of those were relaxed by a learned potential and then loosely by DFT, which in a few left the potential's cell as it was.", "In our tests the cohesive energies of 22 transition metals missed by 0.4 eV per atom on average, and a compound carries its elements' errors in proportion.", "A label such as Cu1 counts that element's sites, in the structure's order.", "The formation energy is relative to fcc Cu, bcc Ta, trigonal Te and orthorhombic S₈.", "Our list of phases has no other structure of this formula, so none was compared.", "r²SCAN puts Cu's and Ag's filled d levels too high, so such a compound's gap is typically 0.6 to 1.1 eV too narrow, and can close."], "values": {"formation_energy_eV_per_atom": -0.523, "energy_above_hull_meV_per_atom": 5, "cohesive_energy_eV_per_atom": 4.28, "band_gap_eV": 1.4, "gap_is_direct": false, "least_direct_gap_eV": 1.85, "density_g_per_cm3": 6.09, "volume_Å3_per_atom": 23.54, "magnetic_order": "none", "formation_energy_with_spin_orbit_eV_per_atom": -0.519, "band_gap_with_spin_orbit_eV": 1.34, "least_direct_gap_with_spin_orbit_eV": 1.84, "dimensions_of_bonding": 3, "is_polar": true, "nearest_neighbours_Å": {"Ta–S": 2.3, "Cu–S": 2.35, "Cu–Te": 2.59}, "neighbours": {"Cu1": "2 S at 2.36 Å, 2 Te at 2.59 Å and 2 Ta at 2.78 and 2.91 Å [CuS₂Te₂ tetrahedron, angles 105 to 114°]", "Cu2": "2 S at 2.35 Å (117° apart), 2 Te at 2.63 Å and 2 Ta at 2.88 Å [CuS₂Te₂ tetrahedron, angles 105 to 117°]", "Ta": "2 S at 2.30 Å (109° apart), 2 Te at 2.64 Å and 6 Cu (1 at 2.78, 4 at 2.88 and 1 at 2.91 Å) [TaS₂Te₂ tetrahedron]", "Te": "3 Cu (1 at 2.59 and 2 at 2.63 Å) and 1 Ta at 2.64 Å", "S": "1 Ta at 2.30 Å and 3 Cu (2 at 2.35 and 1 at 2.36 Å)"}, "shortest_distances_of_other_pairs_Å": {"Cu–Cu": 3.93}, "lowest_mixture_of_other_formulas": [{"formula": "Cu3TaTeS3", "space_group": "R3m", "share_of_atoms": 0.667, "formation_energy_eV_per_atom": -0.629, "structure_is_from": "our own calculations"}, {"formula": "Cu3TaTe4", "space_group": "P-43m", "share_of_atoms": 0.333, "formation_energy_eV_per_atom": -0.326, "structure_is_from": "the Materials Project"}], "energy_above_that_mixture_meV_per_atom": 5}, "structure": {"cell": {"a": 7.975, "b": 8.298, "c": 5.691}, "sites": [["Cu", "2a", 0, 0, 0], ["Cu", "4c", 0.25, 0.25, 0.4702], ["Ta", "2a", 0, 0, 0.4893], ["Te", "4d", 0.2724, 0, 0.7524], ["S", "4e", 0, 0.2257, 0.2532]], "relaxed_in": "r²SCAN", "before_relaxation": {"source": "a calculated one, made by putting other elements into a structure from the Materials Project or the Crystallography Open Database and relaxing it with the learned potential PET-OMat", "space_group": "Cmm2", "cell": {"a": 7.975, "b": 8.383, "c": 5.726}, "sites": [["Cu", "2a", 0, 0, 0], ["Cu", "4c", 0.25, 0.25, 0.4697], ["Ta", "2a", 0, 0, 0.4887], ["Te", "4d", 0.2747, 0, 0.7501], ["S", "4e", 0, 0.2244, 0.2512]]}}, "notes_on_the_results": {"notes": ["Through its 2 Te and 2 S, each Cu shares edges with 2 Ta, and corners with 8 Cu (Cu–S/Te–Cu 104 to 116°). Through its 2 Te and 2 S, Ta shares edges with 6 Cu.", "The relaxed crystal is itself among the listed phases, one built by analogy with a form of Cu₃TaSe₂S₂.", "No moments survive from a start with parallel spins.", "The band gap is indirect, from the zone-boundary point k = (0, 1, 0.5) to the zone-boundary point k = (0, 0, 0.5). The least direct gap lies at the zone-boundary point k = (0, 0, 0.5). Here k is in the reciprocal axes of the conventional cell."]}, "run_times": {"relaxation_and_ground_state": ["r²SCAN single point, 3 runs (8 atoms): from 8 s (32 k-points) to 18 s (200 k-points) on 4 vCPUs (AMD EPYC), summing to 42 s.", "r²SCAN relaxation (8 atoms, 48 k-points, 6 steps): 17 s on 4 vCPUs (AMD EPYC).", "r²SCAN single point with band energies, 2 runs (8 atoms, 48 k-points): 10 s (bands at 8 k-points) and 21 s (bands at 71 k-points) on 4 vCPUs (AMD EPYC).", "r²SCAN+SOC single point with band energies (8 atoms, 32 k-points, bands at 11 k-points): 28 s on 4 vCPUs (AMD EPYC).", "Together these used 7.9 vCPU-minutes."]}}